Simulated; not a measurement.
{"title": "The resistivity that dilute N adds to Al3Ti", "method": "Plane-wave PAW DFT in our DFT code, at 570 eV with a Fermi–Dirac smearing of 0.1 eV. In a small cell of 64 sites, r²SCAN relaxed each defect from one or more shaken starts with no symmetry, and the lowest end was searched for lower electronic and magnetic states in each functional but LAK, which is run without spin, and only where r²SCAN finds no moment. A moment that gains under 0.01 eV is dropped. That form, and up to two within 0.2 eV of it, were then relaxed with their symmetry held in a large cell of 256 sites at the crystal's own lattice, which chose between them. The resistivity is that of a lone defect in the infinite metal, to all orders in the large cell's self-consistent potential (on 3×3×3 k-points), and is averaged over its equivalent sites and orientations. One at.% is one defect for each 100 of the crystal's atoms. PBEsol, RPBE and LAK take the same structure, scaled to their own volume of the crystal. It's the cold, dilute limit, with no phonons, clusters or Kondo effect, and with no spin–orbit coupling unless that is named.", "our tests": "In our r²SCAN tests on about ten symmetric defects in six good metals, a denser mesh or a smearing of 0.04 eV changed the resistivity by at most 2%, and a cell of half the size by at most 4% (or 5% for one very weak scatterer). On 28 impurities' places, about twice as many fresh starts of the same kinds found nothing lower by more than about 0.01 eV, but other kinds of start often did. The functionals' spread is no bound on the error. Every guest between the sites also had a separate search, which began with it in a host atom's place. That found a lower form for about one in twelve, all in compounds, and their records give that form or tell of it. About half of all the guests between the sites also had a wider search in VASP, which led to a form lower than ours for about 4% of them, so some of the rest probably have one too. Where H, B, C, N, O, F, P, S, Cl or Ar stands for a host atom, it was also searched from farther off that site. That found a lower form or pair at about one site in five, as their records say. Other guests had that search only in a few roomy hosts. About 600 of the searched sites also had a wider search in VASP, which led to a still lower form or pair at about 4% of them, so some of the rest probably have one too.", "lab check": "This method passed its lab check on elemental metals. The main method differed from the measured residual resistivities of 67 solutes and vacancies, in 12 elemental metals, by 30% on average, where our limit for passing is 35%. The 6 vacancies were off by a factor of 1.6 on average (5 too high), and the 12 solutes in cobalt by a factor of 1.6 on average (11 too low). The worst was a magnetic solute, too low by a factor of 4.9 in r²SCAN, but within a quarter in three other functionals. The main method differed from 6 less certain values, among them Ru's only two, by a factor of 2.3 on average. We found no measurement for Rh, Ir or a compound.", "host": {"formula": "Al3Ti", "structure": "D022", "space group": "I4/mmm (139)", "a, b and c in r²SCAN, Å": [3.827, 3.827, 8.556]}, "defects": [{"defect": "N between the sites", "the added resistivity in the dilute limit, in µΩ·cm per at.%, as a mean over directions": {"r²SCAN": 8.71, "PBEsol": 9.07, "RPBE": 8.84, "LAK": 8.66}, "the methods' range, as % of their mean": 5, "that resistivity along each axis, in r²SCAN": {"a": 7.85, "c": 10.4}, "that resistivity from the small cell, in r²SCAN": {"relaxed": 9.51}, "the relaxed defect, in r²SCAN": {"nearest atoms' distances from it, Å (and those of their sites in the perfect crystal)": ["2 Al at 1.97 (1.91)", "2 Ti at 1.99 (1.91)", "2 Al at 2.21 (2.14)"], "largest move of a host atom, Å": 0.07, "swelling of the crystal at a fixed number of sites, Å³, from the stress": 4.2, "Bader charge, e": -2.49, "host atoms' median Bader charges, e": {"Ti": 0.89}}, "search": {"starts": 6, "of which ended in this form": 2, "next lowest ends, in r²SCAN": [{"eV higher, in the small cell": 0.73, "nearest atoms": {"Ti": 1, "Al": 4}, "shortest distance, Å": 1.9}, {"eV higher, in the small cell": 1.37, "nearest atoms": {"Al": 3, "Ti": 1}, "shortest distance, Å": 1.81}]}}, {"defect": "N bound to a vacancy on the Ti site", "the added resistivity in the dilute limit, in µΩ·cm per at.%, as a mean over directions": {"r²SCAN": 34.1, "PBEsol": 34.3, "RPBE": 34.5, "LAK": 33.7}, "the methods' range, as % of their mean": 2, "that resistivity along each axis, in r²SCAN": {"a": 31.2, "c": 39.7}, "that resistivity from the small cell, in r²SCAN": {"relaxed": 33.7, "with the host's atoms left on their sites": 36.2}, "the relaxed defect, in r²SCAN": {"nearest atoms' distances from it, Å (and those of their sites in the perfect crystal)": ["2 Al at 1.91 (1.91)", "1 Ti at 2.01 (1.94)", "2 Al at 2.14 (2.14)"], "largest move of a host atom, Å": 0.15, "distance from the site's middle, Å": 1.88, "swelling of the crystal at a fixed number of sites, Å³, from the stress": -0.1}, "search": {"starts": 6, "of which ended in this form": 3, "next lowest ends, in r²SCAN": [{"eV higher, in the small cell": 1.06, "nearest atoms": {"Al": 4}, "shortest distance, Å": 1.95}, {"eV higher, in the small cell": 1.17, "nearest atoms": {"Al": 5, "Ti": 1}, "shortest distance, Å": 1.95}, {"eV higher, in the small cell": 2.38, "nearest atoms": {"Al": 4}, "shortest distance, Å": 1.86}]}}, {"defect": "N bound to a vacancy on the Al site 2b", "the added resistivity in the dilute limit, in µΩ·cm per at.%, as a mean over directions": {"r²SCAN": 16.1, "PBEsol": 15.9, "RPBE": 16.0, "LAK": 16.0}, "the methods' range, as % of their mean": 1, "that resistivity along each axis, in r²SCAN": {"a": 12.6, "c": 23.2}, "that resistivity from the small cell, in r²SCAN": {"relaxed": 16.0, "with the host's atoms left on their sites": 17.7}, "the relaxed defect, in r²SCAN": {"nearest atoms' distances from it, Å (and those of their sites in the perfect crystal)": ["1 Al at 1.96 (1.86)", "2 Ti at 1.96 (1.91)", "2 Al at 2.10 (2.14)"], "largest move of a host atom, Å": 0.09, "distance from the site's middle, Å": 1.96, "swelling of the crystal at a fixed number of sites, Å³, from the stress": 1.1, "Bader charge, e": -2.28, "host atoms' median Bader charges, e": {"Ti": 0.89}}, "search": {"starts": 6, "of which ended in this form": 3, "next lowest ends, in r²SCAN": [{"eV higher, in the small cell": 0.36, "nearest atoms": {"Al": 3, "Ti": 3}, "shortest distance, Å": 1.94}, {"eV higher, in the small cell": 0.88, "nearest atoms": {"Ti": 4}, "shortest distance, Å": 2.1}]}}, {"defect": "N bound to a vacancy on the Al site 4d", "the added resistivity in the dilute limit, in µΩ·cm per at.%, as a mean over directions": {"r²SCAN": 25.0, "PBEsol": 24.5, "RPBE": 25.2, "LAK": 25.0}, "the methods' range, as % of their mean": 3, "that resistivity along each axis, in r²SCAN": {"a": 25.0, "c": 25.0}, "that resistivity from the small cell, in r²SCAN": {"relaxed": 24.7, "with the host's atoms left on their sites": 29.5}, "the relaxed defect, in r²SCAN": {"nearest atoms' distances from it, Å (and those of their sites in the perfect crystal)": ["2 Al at 1.94 (1.92)", "2 Ti at 1.99 (1.92)", "1 Al at 2.04 (1.96)"], "largest move of a host atom, Å": 0.13, "distance from the site's middle, Å": 2.32, "swelling of the crystal at a fixed number of sites, Å³, from the stress": 1.8, "Bader charge, e": -2.38, "host atoms' median Bader charges, e": {"Ti": 0.9}}, "search": {"starts": 9, "of which ended in this form": 2, "next lowest ends, in r²SCAN": [{"eV higher, in the small cell": 1.08, "nearest atoms": {"Ti": 1, "Al": 4}, "shortest distance, Å": 1.93}, {"eV higher, in the small cell": 1.2, "nearest atoms": {"Al": 3, "Ti": 3}, "shortest distance, Å": 1.98}]}}], "where it sits": {"about": "Each place's energy over the lowest one's, in eV, with any host atom that it replaces returned to the crystal. Vibrations are left out, and this doesn't say how much dissolves. The energies depend on the host's chemical potentials, and are given at the two outer bounds, where one of its own point defects costs nothing. A compound that forms a second phase first can stop an eV or more short of either. A functional is left out if those defects lack it, or if in it they would form by themselves. A place that is lowest at both bounds is lowest at any composition, and otherwise these don't settle it.", "at the bound that is rich in Al": {"between the sites": {"r²SCAN": 0.0, "PBEsol": 0.0, "RPBE": 0.0}, "bound to a vacancy on the Ti site": {"r²SCAN": 0.39, "PBEsol": 0.57, "RPBE": 0.34}, "bound to a vacancy on the Al site 2b": {"r²SCAN": 1.66, "PBEsol": 1.75, "RPBE": 1.47}, "bound to a vacancy on the Al site 4d": {"r²SCAN": 1.97, "PBEsol": 2.02, "RPBE": 1.77}}, "at the bound that is rich in Ti": {"between the sites": {"r²SCAN": 0.0, "PBEsol": 0.0, "RPBE": 0.0}, "bound to a vacancy on the Ti site": {"r²SCAN": 2.38, "PBEsol": 2.44, "RPBE": 2.14}, "bound to a vacancy on the Al site 2b": {"r²SCAN": 1.0, "PBEsol": 1.13, "RPBE": 0.87}, "bound to a vacancy on the Al site 4d": {"r²SCAN": 1.31, "PBEsol": 1.4, "RPBE": 1.17}}, "halfway between those": {"between the sites": {"r²SCAN": 0.0, "PBEsol": 0.0, "RPBE": 0.0}, "bound to a vacancy on the Ti site": {"r²SCAN": 1.39, "PBEsol": 1.5, "RPBE": 1.24}, "bound to a vacancy on the Al site 2b": {"r²SCAN": 1.33, "PBEsol": 1.44, "RPBE": 1.17}, "bound to a vacancy on the Al site 4d": {"r²SCAN": 1.64, "PBEsol": 1.71, "RPBE": 1.47}}}, "series": ["The resistivity of N between the sites in conductors for wiring", "The resistivity of foreign atoms between the sites of Al3Ti", "The resistivity of N in place of an atom in conductors for wiring", "The resistivity of foreign atoms on the Ti site of Al3Ti", "The resistivity of foreign atoms on the Al site 2b of Al3Ti", "The resistivity of foreign atoms on the Al site 4d of Al3Ti"], "structures, in r²SCAN": {"crystal": {"primitive vectors, Å": [[0.0, -3.8266, 0.0], [-3.8266, 0.0, 0.0], [1.9133, -1.9133, -4.2779]], "atoms, Å": ["Ti 0 0 0", "Al -1.9133 -1.9133 0", "Al -1.9133 -3.8266 -2.139", "Al 0 -1.9133 -2.139"], "supercell, in primitive vectors": [[2, -2, -4], [-3, -1, -2], [1, 3, -2]]}, "N between the sites": {"place in the crystal, Å": [-1.913, 0.0, 0.0], "nearest atoms, from there": ["N 0 0 0", "Al 0 -1.97 0", "Al 0 1.97 0", "Ti 1.987 0 0", "Ti -1.987 0 0", "Al 0 0 2.212", "Al 0 0 -2.212", "Al -1.949 1.925 2.157", "Al -1.949 -1.925 2.157", "Al 1.949 -1.925 -2.157", "Al 1.949 1.925 2.157", "Al 1.949 1.925 -2.157", "Al -1.949 1.925 -2.157", "Al 1.949 -1.925 2.157", "Al -1.949 -1.925 -2.157", "Ti 1.923 -3.82 0", "Ti -1.923 -3.82 0", "Ti 1.923 3.82 0", "Ti -1.923 3.82 0", "Al 3.863 1.943 0", "Al -3.863 1.943 0", "Al 3.863 -1.943 0", "Al -3.863 -1.943 0", "Al 0 -3.831 2.143", "Al 0 3.831 2.143", "Al 0 3.831 -2.143", "Al 0 -3.831 -2.143"]}, "N bound to a vacancy on the Ti site": {"place in the crystal, Å": [0.0, 0.0, 0.0], "nearest atoms, from there": ["N 1.883 0 0", "Al -1.809 -1.812 0", "Al -1.809 1.812 0", "Al 1.78 1.906 0", "Al 1.78 -1.906 0", "Al 1.917 0 -2.141", "Al 1.917 0 2.141", "Al -1.959 0 2.158", "Al -1.959 0 -2.158", "Al -0.037 -1.992 -2.176", "Al -0.037 1.992 2.176", "Al -0.037 1.992 -2.176", "Al -0.037 -1.992 2.176", "Ti -3.828 0 0", "Ti -0.021 -3.845 0", "Ti -0.021 3.845 0", "Ti 3.897 0 0", "Al -0.019 0 4.251", "Al -0.019 0 -4.251", "Al -3.829 1.922 2.131", "Al -3.829 -1.922 2.131", "Al -3.829 1.922 -2.131", "Al -3.829 -1.922 -2.131", "Al 1.921 -3.836 2.129", "Al 1.921 3.836 2.129", "Al 1.921 3.836 -2.129", "Al 1.921 -3.836 -2.129"]}, "N bound to a vacancy on the Al site 2b": {"place in the crystal, Å": [-1.913, -1.913, 0.0], "nearest atoms, from there": ["N 0 -1.963 0", "Ti 1.942 1.932 0", "Ti -1.942 1.932 0", "Ti 1.958 -1.947 0", "Ti -1.958 -1.947 0", "Al 0 -1.844 2.096", "Al 0 -1.844 -2.096", "Al 0 1.887 2.094", "Al 0 1.887 -2.094", "Al -1.963 0.018 2.14", "Al 1.963 0.018 -2.14", "Al 1.963 0.018 2.14", "Al -1.963 0.018 -2.14", "Al 0 3.791 0", "Al 3.821 0.015 0", "Al -3.821 0.015 0", "Al 0 -3.921 0", "Ti 0 -0.005 4.236", "Ti 0 -0.005 -4.236", "Al -1.913 3.824 2.136", "Al 1.913 3.824 2.136", "Al 1.913 3.824 -2.136", "Al -1.913 3.824 -2.136"]}, "N bound to a vacancy on the Al site 4d": {"place in the crystal, Å": [-1.913, -3.827, -2.139], "nearest atoms, from there": ["N 0 0 2.318", "Al 1.926 -1.887 -0.031", "Al -1.926 -1.887 -0.031", "Al 1.926 1.887 -0.031", "Al -1.926 1.887 -0.031", "Al 0 -1.915 2.005", "Al 0 1.915 2.005", "Al -1.89 0 -2.086", "Al 1.89 0 -2.086", "Ti 0 1.928 -2.145", "Ti 0 -1.928 -2.145", "Ti 1.987 0 2.175", "Ti -1.987 0 2.175", "Al 0 -3.805 -0.028", "Al 0 3.805 -0.028", "Al 3.841 0 0", "Al -3.841 0 0", "Al 0 0 -4.269", "Al 0 0 4.355", "Ti 1.915 -3.8 2.136", "Ti -1.915 -3.8 2.136", "Ti 1.915 3.8 2.136", "Ti -1.915 3.8 2.136", "Ti -3.829 1.91 -2.142", "Ti 3.829 -1.91 -2.142", "Ti -3.829 -1.91 -2.142", "Ti 3.829 1.91 -2.142"]}}, "run_times": ["r²SCAN relaxation of the perfect crystal in our DFT code (4 atoms): 9 s on 8 vCPUs (AMD EPYC).", "r²SCAN relaxations from several starts, without symmetry, in our DFT code, 4 runs (64 to 65 atoms): 682 to 1,591 s each on 16 vCPUs (AMD EPYC, Intel Xeon, Intel Xeon Platinum 8488C).", "r²SCAN search for lower electronic states in our DFT code, 4 runs (64 to 65 atoms): 222 to 534 s each on 16 vCPUs (AMD EPYC, Intel Xeon 6975P-C, Intel Xeon Platinum 8488C).", "PBEsol stresses of the perfect crystal, for its volume, in our DFT code (4 atoms): 13 s on 8 vCPUs (AMD EPYC).", "PBEsol search for lower electronic states in our DFT code, 4 runs (64 to 65 atoms): 95 to 129 s each on 16 vCPUs (AMD EPYC).", "RPBE stresses of the perfect crystal, for its volume, in our DFT code (4 atoms): 13 s on 8 vCPUs (AMD EPYC).", "RPBE search for lower electronic states in our DFT code, 4 runs (64 to 65 atoms): 90 to 247 s each on 16 vCPUs (AMD EPYC, AMD EPYC 9R45, Intel Xeon).", "r²SCAN relaxation in our DFT code, 4 runs (256 to 257 atoms): 170 to 1,117 s each on 16 vCPUs (AMD EPYC, Intel Xeon, Intel Xeon Platinum 8488C).", "r²SCAN residual resistivity in our DFT code, 11 runs (64 to 257 atoms): 36 to 1,271 s each on 16 vCPUs (AMD EPYC, Intel Xeon, Intel Xeon 6975P-C, Intel Xeon Platinum 8375C).", "PBEsol residual resistivity in our DFT code, 4 runs (256 to 257 atoms): 338 to 721 s each on 16 vCPUs (AMD EPYC, Intel Xeon 6975P-C, Intel Xeon Platinum 8488C).", "RPBE residual resistivity in our DFT code, 4 runs (256 to 257 atoms): 342 to 927 s each on 16 vCPUs (AMD EPYC, AMD EPYC 9R45, Intel Xeon).", "LAK stresses of the perfect crystal, for its volume, in our DFT code (4 atoms): 37 s on 8 vCPUs (Intel Xeon).", "LAK residual resistivity in our DFT code, 4 runs (256 to 257 atoms): 383 to 1,021 s each on 16 vCPUs (AMD EPYC, AMD EPYC 9R45, Intel Xeon, Intel Xeon Platinum 8488C).", "r²SCAN single point on the perfect supercell in our DFT code, 2 runs (64 to 256 atoms): 8 to 92 s each on 16 vCPUs (AMD EPYC, Intel Xeon).", "PBEsol single point on the perfect supercell in our DFT code (256 atoms): 26 s on 16 vCPUs (AMD EPYC).", "RPBE single point on the perfect supercell in our DFT code (256 atoms): 81 s on 16 vCPUs (Intel Xeon).", "r²SCAN stresses of the perfect crystal, for its volume, in our DFT code (4 atoms): 23 s on 8 vCPUs (AMD EPYC)."]}